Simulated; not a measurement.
{"material": "Im-3m Nb(110) on P2₁/c Pd₇Se₂(001)", "family": "joints between two conductors", "design": {"substrate": "Pd7Se2", "film": "Nb", "fit": 1}, "method": "One abrupt interface between two stoichiometric slabs in vacuum, at 0 K, with the film strained to the substrate. Indices are on the axes of each space group's standard setting. Each crystal was relaxed beforehand in r²SCAN+rVV10 in VASP. The learned potential PET-MAD ranked its faces and endings, and with D3 chose the arrangement, and but for magnetic metals and some other magnets set the film's thinning and inner displacements and each slab's far face, which DFT holds as they are. r²SCAN+rVV10 in our DFT code (PAW, 480 eV, dipole correction) relaxed up to 6 Å on each side of the interface, and the same atoms of each slab alone, for up to three pairs of endings. The values are those of the pair with the highest work of separation less the cost of its two cuts, which is the potential's less what the bare slabs gain in DFT.", "check_against_measurements": {"summary": "The works were compared with published values for 30 pairs. The 6 pairs of solid elements, whose values rest on estimated surface energies, were 0.27 J/m² off (root mean square), but the 24 of a metal on a carbide, nitride or boride, mostly measured as liquid drops and then raised by 28% (the median by which the solid metals' calculated surface energies exceed their liquids' measured surface tensions), were 1.3 J/m² too high on average, and their differences hardly beat predicting none (1.15 against 1.26 J/m²). The work functions of 41 faces, nearly all of elements, were 0.31 eV off, and 0.11 eV too low on average. Works between other compounds, and the distance, are unchecked. About a fifth of the library was added after this comparison: most of its magnets, ordered alloys and semimetals, every crystal of over 24 atoms, and those with Pr, Nd or a noble gas.", "properties": {"work of separation": {"bar": "missed, with an error in a change of 1.18 J/m², against a bar of 0.45 and 1.44 for predicting no change", "least_change_taken_as_resolved": "1.45 J/m²"}, "contact potential": {"bar": "missed, with an error in a change of 0.41 eV, against a bar of 0.30 and 0.82 for predicting no change", "least_change_taken_as_resolved": "0.45 eV"}}}, "warnings": ["Nothing tests how far the two crystals would react in time, or whether this interface could be grown. Other faces, endings or oxygen contents can give very different values."], "caution": "Some of these results are doubtful; see the notes after them.", "substrate": {"formula": "Pd7Se2", "space_group": "P2_1/c", "lattice_lengths_A": [5.568, 5.364, 9.458], "face": "(001)", "cells_in_the_ending": 1, "outer_planes_before_relaxing": "Pd, Pd at 0.7 Å, PdSe at 1.3 Å, Pd at 2.0 Å", "on_the_relaxed_bare_face": "each element's outermost atom lies at a depth of 0.0 Å for Se and 0.2 Å for Pd", "bare_work_function_eV": 4.97}, "film": {"formula": "Nb", "space_group": "Im-3m", "lattice_lengths_A": [3.294, 3.294, 3.294], "face": "(110)", "cells_in_the_ending": 1, "outer_planes_before_relaxing": "Nb, Nb at 2.3 Å", "note": "The lattice lengths are the unstrained crystal's, and the bare levels the strained film's.", "bare_work_function_eV": 4.74}, "fit": "12 cells of Nb(110) on 3 of Pd₇Se₂(001), with [1-1-1] along [100], in 89.6 Å² and 141 atoms; the film is strained by −0.3% and −2.4% in the plane and +2.4% along its normal", "values": {"work_of_separation_J_per_m2": 4.07, "shortest_distance_across_A": 2.56, "contact_potential_eV": -0.23}, "standard_errors": {}, "definitions": {"work_of_separation_J_per_m2": "The energy to part the interface into two relaxed slabs, with the film still strained.", "shortest_distance_across_A": "The shortest distance between an atom of the substrate and one of the film.", "contact_potential_eV": "The film's work function less the substrate's, on the bare faces that join."}, "search": ["the learned potential PET-MAD, with D3's dispersion, relaxed 32 placings of 2 pairs of endings, and has a work of separation of 4.13 J/m² for this one", "Pd₇Se₂ ends, before relaxing and in one cell of its face, in Pd, Pd at 0.7 Å, PdSe at 1.3 Å, Pd at 2.0 Å"], "other_endings": ["in the same DFT with Pd₇Se₂ ending in Pd, PdSe at 0.6 Å, Pd at 1.3 Å, Pd at 2.1 Å, which ranks 0.17 J/m² behind: contact potential −0.35 eV and work of separation 3.90 J/m², with a bare work function of 5.09 eV for Pd₇Se₂ and Nb–Se nearest across (its joined cell's furthest atom, of Pd, moved 1.92 Å; less sure, for a rearranged joined cell)"], "bonding": "shortest distance across 2.56 Å (Nb–Se, the film's atom first); contacts within 1.17 times their covalent radii and 0.7 Å of both atoms' shortest: Nb–Se 11.2 per nm² at 2.56–3.14 Å, Nb–Pd 37.9 per nm² at 2.57–3.30 Å", "structure": {"cell_A": [[0.0, 5.568, 0.0], [-16.092, 0.0, 0.0], [0.0, 0.0, 38.4]], "symbols": "Pd Se Pd Pd Pd Pd Se Pd Pd Pd Se Pd Pd Pd Pd Se Pd Pd Pd Se Pd Pd Pd Pd Se Pd Pd Pd Se Pd Pd Pd Pd Se Pd Pd Pd Se Pd Pd Pd Pd Se Pd Pd Pd Se Pd Pd Pd Pd Se Pd Pd Pd Se Pd Pd Pd Pd Se Pd Pd Pd Se Pd Pd Pd Pd Se Pd Pd Pd Se Pd Pd Pd Pd Se Pd Pd Nb Nb Nb Nb Nb Nb Nb Nb Nb Nb Nb Nb Nb Nb Nb Nb Nb Nb Nb Nb Nb Nb Nb Nb Nb Nb Nb Nb Nb Nb Nb Nb Nb Nb Nb Nb Nb Nb Nb Nb Nb Nb Nb Nb Nb Nb Nb Nb Nb Nb Nb Nb Nb Nb Nb Nb Nb Nb Nb Nb", "substrate_atoms": 81, "positions_from_the_learned_potential_A": [[-5.32, 2.85, 7.64], [-6.39, 0.73, 6.92], [-8.0, 2.05, 8.12], [-9.9, 0.01, 8.3], [-7.17, 4.78, 8.78], [-5.91, 1.93, 10.07], [-9.21, 3.59, 9.61], [-8.59, 0.94, 10.57], [-10.8, 4.82, 11.07], [-7.76, 3.42, 11.67], [-6.82, 0.99, 12.26], [-10.2, 2.44, 12.52], [-8.89, 5.49, 13.07], [-6.21, 4.73, 13.87], [-7.52, 2.22, 14.42], [-9.51, 3.66, 14.68], [-10.34, 1.28, 15.14], [-8.05, 5.33, 15.78], [-5.87, 3.62, 16.52], [-6.61, 1.32, 17.17], [-8.71, 2.62, 17.19], [-9.99, 0.12, 17.71], [-7.46, 4.85, 18.38], [-5.42, 4.4, 19.96], [-8.67, 3.6, 20.04], [-8.57, 1.17, 19.86], [-11.14, 0.2, 20.15], [-16.05, 2.85, 7.64], [-1.02, 0.73, 6.92], [-2.64, 2.05, 8.12], [-4.54, 0.01, 8.3], [-1.81, 4.78, 8.78], [-0.55, 1.93, 10.07], [-3.84, 3.59, 9.61], [-3.23, 0.94, 10.57], [-5.43, 4.82, 11.07], [-2.4, 3.42, 11.67], [-1.46, 0.99, 12.26], [-4.83, 2.44, 12.52], [-3.52, 5.49, 13.07], [-0.84, 4.73, 13.87], [-2.15, 2.22, 14.42], [-4.14, 3.66, 14.68], [-5.01, 1.27, 15.16], [-2.69, 5.34, 15.75], [-0.52, 3.58, 16.5], [-1.22, 1.28, 17.12], [-3.31, 2.61, 17.09], [-4.56, 0.15, 17.75], [-2.1, 4.69, 18.28], [-0.34, 3.52, 19.85], [-3.1, 0.2, 20.16], [-3.12, 2.68, 19.91], [-5.85, 1.65, 19.78], [-10.69, 2.85, 7.64], [-11.75, 0.73, 6.92], [-13.37, 2.05, 8.12], [-15.27, 0.01, 8.3], [-12.54, 4.78, 8.78], [-11.27, 1.93, 10.07], [-14.57, 3.59, 9.61], [-13.96, 0.94, 10.57], [-0.07, 4.82, 11.07], [-13.13, 3.42, 11.67], [-12.19, 0.99, 12.26], [-15.56, 2.44, 12.52], [-14.25, 5.49, 13.07], [-11.57, 4.73, 13.87], [-12.88, 2.22, 14.42], [-14.87, 3.66, 14.68], [-15.72, 1.26, 15.17], [-13.43, 5.33, 15.76], [-11.24, 3.6, 16.48], [-11.99, 1.32, 17.07], [-14.05, 2.64, 17.15], [-15.29, 0.1, 17.79], [-12.76, 4.85, 18.32], [-11.06, 2.91, 19.65], [-14.1, 4.12, 20.11], [-13.8, 1.63, 19.86], [-0.54, 0.83, 20.0], [-12.53, 0.79, 31.48], [-13.88, 1.72, 29.21], [-12.54, 0.79, 26.82], [-13.88, 1.71, 24.46], [-12.57, 0.81, 22.2], [-15.22, 5.43, 31.48], [-0.47, 0.8, 29.21], [-15.22, 5.43, 26.82], [-0.47, 0.78, 24.46], [-15.22, 5.38, 22.07], [-1.81, 4.5, 31.48], [-3.15, 5.44, 29.21], [-1.81, 4.51, 26.82], [-3.16, 5.43, 24.44], [-1.79, 4.51, 22.05], [-12.53, 3.58, 31.48], [-13.88, 4.51, 29.21], [-12.54, 3.58, 26.82], [-13.88, 4.49, 24.42], [-12.51, 3.57, 22.04], [-15.22, 2.65, 31.48], [-0.47, 3.58, 29.21], [-15.22, 2.65, 26.82], [-0.47, 3.57, 24.46], [-15.22, 2.56, 22.14], [-1.81, 1.72, 31.48], [-3.15, 2.65, 29.21], [-1.81, 1.72, 26.82], [-3.16, 2.65, 24.47], [-1.81, 1.76, 22.18], [-4.49, 0.79, 31.48], [-5.83, 1.72, 29.21], [-4.49, 0.79, 26.82], [-5.86, 1.74, 24.43], [-4.54, 0.82, 22.11], [-7.17, 5.43, 31.48], [-8.51, 0.8, 29.21], [-7.17, 5.43, 26.82], [-8.5, 0.81, 24.41], [-7.16, 5.48, 21.94], [-9.85, 4.5, 31.48], [-11.19, 5.44, 29.21], [-9.86, 4.51, 26.82], [-11.19, 5.46, 24.46], [-9.84, 4.58, 22.09], [-4.49, 3.58, 31.48], [-5.83, 4.51, 29.21], [-4.49, 3.58, 26.82], [-5.86, 4.53, 24.42], [-4.46, 3.57, 22.19], [-7.17, 2.65, 31.48], [-8.51, 3.58, 29.21], [-7.17, 2.65, 26.82], [-8.5, 3.6, 24.39], [-7.15, 2.7, 21.99], [-9.85, 1.72, 31.48], [-11.19, 2.65, 29.21], [-9.86, 1.72, 26.82], [-11.18, 2.68, 24.45], [-9.88, 1.81, 22.11]], "relaxed_positions_A": [[-5.32, 2.85, 7.64], [-6.39, 0.73, 6.92], [-8.0, 2.05, 8.12], [-9.9, 0.01, 8.3], [-7.17, 4.78, 8.78], [-5.91, 1.93, 10.07], [-9.21, 3.59, 9.61], [-8.59, 0.94, 10.57], [-10.8, 4.82, 11.07], [-7.76, 3.42, 11.67], [-6.82, 0.99, 12.26], [-10.2, 2.44, 12.52], [-8.89, 5.49, 13.07], [-6.21, 4.73, 13.87], [-7.52, 2.22, 14.42], [-9.51, 3.66, 14.68], [-10.34, 1.27, 15.13], [-8.04, 5.33, 15.77], [-5.81, 3.62, 16.52], [-6.59, 1.3, 17.17], [-8.68, 2.6, 17.16], [-9.97, 0.14, 17.73], [-7.47, 4.82, 18.34], [-5.53, 4.47, 20.07], [-8.61, 3.58, 20.05], [-8.54, 1.1, 19.94], [-11.16, 0.25, 20.18], [-16.05, 2.85, 7.64], [-1.02, 0.73, 6.92], [-2.64, 2.05, 8.12], [-4.54, 0.01, 8.3], [-1.81, 4.78, 8.78], [-0.55, 1.93, 10.07], [-3.84, 3.59, 9.61], [-3.23, 0.94, 10.57], [-5.43, 4.82, 11.07], [-2.4, 3.42, 11.67], [-1.46, 0.99, 12.26], [-4.83, 2.44, 12.52], [-3.52, 5.49, 13.07], [-0.84, 4.73, 13.87], [-2.15, 2.22, 14.42], [-4.14, 3.66, 14.68], [-5.01, 1.26, 15.19], [-2.68, 5.33, 15.77], [-0.49, 3.57, 16.48], [-1.19, 1.26, 17.09], [-3.28, 2.56, 17.12], [-4.55, 0.13, 17.82], [-2.05, 4.66, 18.29], [-0.46, 3.48, 20.02], [-3.11, 0.2, 20.13], [-3.16, 2.75, 19.99], [-5.83, 1.7, 19.87], [-10.69, 2.85, 7.64], [-11.75, 0.73, 6.92], [-13.37, 2.05, 8.12], [-15.27, 0.01, 8.3], [-12.54, 4.78, 8.78], [-11.27, 1.93, 10.07], [-14.57, 3.59, 9.61], [-13.96, 0.94, 10.57], [-0.07, 4.82, 11.07], [-13.13, 3.42, 11.67], [-12.19, 0.99, 12.26], [-15.56, 2.44, 12.52], [-14.25, 5.49, 13.07], [-11.57, 4.73, 13.87], [-12.88, 2.22, 14.42], [-14.87, 3.66, 14.68], [-15.69, 1.25, 15.17], [-13.4, 5.3, 15.77], [-11.2, 3.6, 16.5], [-11.98, 1.3, 17.05], [-14.03, 2.61, 17.2], [-15.28, 0.06, 17.8], [-12.74, 4.84, 18.35], [-11.07, 2.97, 19.83], [-14.14, 3.99, 20.06], [-13.82, 1.5, 19.92], [-0.49, 0.78, 20.07], [-12.54, 0.81, 31.54], [-13.88, 1.74, 29.28], [-12.54, 0.82, 26.88], [-13.88, 1.71, 24.54], [-12.57, 0.8, 22.26], [-15.22, 5.45, 31.54], [-0.47, 0.82, 29.28], [-15.23, 5.45, 26.88], [-0.46, 0.79, 24.53], [-15.22, 5.35, 22.13], [-1.81, 4.52, 31.54], [-3.15, 5.46, 29.28], [-1.81, 4.53, 26.88], [-3.16, 5.46, 24.52], [-1.81, 4.54, 22.14], [-12.54, 3.6, 31.54], [-13.88, 4.53, 29.28], [-12.54, 3.6, 26.88], [-13.88, 4.49, 24.5], [-12.52, 3.58, 22.09], [-15.22, 2.67, 31.54], [-0.47, 3.6, 29.28], [-15.23, 2.67, 26.88], [-0.48, 3.58, 24.52], [-15.23, 2.53, 22.2], [-1.81, 1.74, 31.54], [-3.15, 2.67, 29.28], [-1.81, 1.74, 26.88], [-3.16, 2.68, 24.53], [-1.8, 1.77, 22.21], [-4.49, 0.81, 31.54], [-5.84, 1.74, 29.28], [-4.5, 0.82, 26.88], [-5.85, 1.76, 24.51], [-4.53, 0.85, 22.15], [-7.17, 5.45, 31.54], [-8.52, 0.82, 29.28], [-7.18, 5.45, 26.88], [-8.51, 0.84, 24.49], [-7.16, 5.51, 22.06], [-9.86, 4.52, 31.54], [-11.2, 5.46, 29.28], [-9.86, 4.53, 26.88], [-11.18, 5.47, 24.53], [-9.86, 4.57, 22.13], [-4.49, 3.6, 31.54], [-5.84, 4.53, 29.28], [-4.5, 3.6, 26.88], [-5.85, 4.55, 24.5], [-4.47, 3.59, 22.24], [-7.17, 2.67, 31.54], [-8.52, 3.6, 29.28], [-7.18, 2.67, 26.88], [-8.5, 3.62, 24.48], [-7.14, 2.71, 22.07], [-9.86, 1.74, 31.54], [-11.2, 2.67, 29.28], [-9.86, 1.74, 26.88], [-11.2, 2.67, 24.52], [-9.89, 1.78, 22.17]], "largest_force_eV_per_A": 0.046}, "notes_on_the_results": {"warnings": ["The joined cell has rearranged, moving an atom of Pd in Pd₇Se₂ by 2.2 Å, and another search could end elsewhere."]}, "run_times": ["structure search with the learned potential PET-MAD and D3 (141 atoms): 439 s on 16 vCPUs (AMD EPYC).", "r²SCAN+rVV10 relaxation of a slab in our DFT code, 5 runs (60 to 141 atoms): 68 to 891 s each on 16 vCPUs (AMD EPYC).", "r²SCAN+rVV10 single point of a slab in our DFT code, 5 runs (60 to 141 atoms): 41 to 466 s each on 16 vCPUs (AMD EPYC, Intel Xeon)."]}